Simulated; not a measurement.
{"formula": "Al8SbAs7", "space_group": "F-43m", "property": "a dopant's or impurity's charge states, levels and formation energy", "of": {"defect": "Gd on Al's site", "site": ["Al", "16e", 0.6246, 0.6246, 0.6246]}, "series": ["Guests on Al's site in Al8SbAs7 (F-43m)", "Gd on Al's site in different crystals"], "results": {"r²SCAN": {"method": {"name": "r²SCAN supercell at one k-point, searched from several starting structures in PBEsol, corrected for its size, and set against HSE06's band edges, with the energies of the states that are stable or nearly so from a larger supercell of 128 atoms at four k-points, with the 4f electrons of Gd held in the core, as many as Gd³⁺ has", "program": "VASP 6.6.1 for the supercells and the alignment of the band edges, and our DFT code for the host's permittivities, gap in HSE06 and competing phases, with our own scripts for the search, the relaxations and the size correction", "known_error": "As it's run here, against 16 measured levels of s and p elements on a site (12 in Si or Ge), this method was 0.09 eV off on average, or 7% of the gap (34% at worst), where guessing mid-gap is 31% off. That passed our mark. It gave no value for 2 more. The tests of the method as it's run here weren't blind: the calculation, and our rules for which values count, were refined after results on those cases had been seen, though nothing was fitted to them. Any level at which the 4f shell of Gd gains or loses an electron is missing, and so is any charge that needs one. Formation energies were checked only for 8 interstitial 3d metals in Si, and were 0.43 eV (16%) from measured ones on average, and mostly too low.", "formation_energies": "They are VASP's, all raised by 0.04 eV, which is our DFT code's difference from it on single points at a charge of 0, each with its own elements. That is because VASP's PAW files here are lighter."}, "values": {"host_band_gap_in_HSE06_eV": 1.65, "stable_charges": [0], "transition_levels": [], "formation_energy_with_fermi_level_at_valence_band_top_eV": {"0": 1.86}, "formation_energy_with_fermi_level_in_mid_gap_eV": 1.86, "growth_for_these_energies": {"favours_the_defect": "most", "chemical_potentials_from_elements_at_0_K_eV": {"Gd": -2.36, "Al": 0.0}, "in_equilibrium_with": ["the phases into which the crystal would decompose, in its place", "solid AlAs from the Materials Project", "solid GdAs from the Materials Project"]}}, "bader_charges": {"method": "Bader's partition of r²SCAN's density in our DFT code, on VASP's structures and spins, in units of e. They are usually much smaller than formal charges.", "by_the_cell's_charge": {"0": {"guest": 1.69, "atom_that_it_replaces": 2.09, "nearest_neighbours": [{"element": "As", "count": 4, "mean_charge": -2.01, "in_the_perfect_crystal": -2.09}]}}}, "second_code": {"method": "Our DFT code repeated the stable states in r²SCAN as single points on VASP's structures and spins, with its own PAW files and its own energies of the elements. It then searched each for a lower electronic state, with the spin free and the atoms held. The structures, the band edges, any change in a larger supercell and any hydrogen-like estimate are taken from the first calculation, so those aren't checked.", "formation_energy_from_the_elements_in_mid_gap": {"VASP_eV": -0.54, "dft_eV": -0.49, "difference_as_percent": 7.7}, "search_by_charge": {"0": "It found no state more than 0.05 eV lower."}}}, "HSE06": {"method": {"name": "HSE06 supercell at one k-point, with the atoms relaxed from where r²SCAN left them after a search in PBEsol, and corrected for its size, with r²SCAN's changes of energy in a larger supercell of 128 atoms at four k-points, with the 4f electrons of Gd held in the core, as many as Gd³⁺ has", "program": "Our DFT code, after the semilocal runs in VASP 6.6.1, with our own scripts for the search, the relaxations and the size correction", "known_error": "As it's run here, against 18 measured levels of s and p elements on a site (13 in Si or Ge), this method was 0.08 eV off on average, or 9% of the gap (36% at worst), and mostly too high, where guessing mid-gap is 32% off. That passed our mark. The tests of the method as it's run here weren't blind: the calculation, and our rules for which values count, were refined after results on those cases had been seen, though nothing was fitted to them. Any level at which the 4f shell of Gd gains or loses an electron is missing, and so is any charge that needs one."}, "values": {"host_band_gap_eV": 1.66, "stable_charges": [0], "transition_levels": []}}, "DD-RSH-CAM": {"method": {"name": "DD-RSH-CAM supercell at one k-point, with the atoms relaxed from where r²SCAN left them after a search in PBEsol, and corrected for its size, with r²SCAN's changes of energy in a larger supercell of 128 atoms at four k-points, with the 4f electrons of Gd held in the core, as many as Gd³⁺ has", "program": "Our DFT code, after the semilocal runs in VASP 6.6.1, with our own scripts for the search, the relaxations and the size correction", "known_error": "As it's run here, against 16 measured levels of s and p elements on a site (13 in Si or Ge), this method was 0.10 eV off on average, or 10% of the gap (42% at worst), and mostly too high, where guessing mid-gap is 31% off. That passed our mark. It gave no value for 2 more. The tests of the method as it's run here weren't blind: the calculation, and our rules for which values count, were refined after results on those cases had been seen, though nothing was fitted to them. Any level at which the 4f shell of Gd gains or loses an electron is missing, and so is any charge that needs one."}, "values": {"host_band_gap_eV": 1.78, "stable_charges": [0], "transition_levels": []}}}, "agreement": "The functionals r²SCAN, HSE06 and DD-RSH-CAM agree that this defect stays neutral, with no donor or acceptor level. These results aren't independent: the hybrids start from r²SCAN's structures and spins, or from each other's, and try no other charge, and r²SCAN takes HSE06's band edges.", "formation_energy_from_the_elements_in_mid_gap": {"about": "The guest comes from its element at 0 K, and any atom that it replaces returns to its own, so no compound limits their chemical potentials. The Fermi level is in the middle of HSE06's gap, and each method has its own lowest charge there. The elements have r²SCAN's structures and magnetic orders in each method, but for weak moments and moves worth under 0.05 eV, and any change that r²SCAN found in a larger supercell is added in each. Unless it's noted otherwise, the r²SCAN and rev-vdW-DF2 values are VASP's, shifted by our DFT code's difference from it on single points in r²SCAN. The HSE06 value comes from the same code and supercells as its levels, with no dispersion forces. The rev-vdW-DF2 value comes from single points in VASP on r²SCAN's structures and spins, at each charge within 0.5 eV of the lowest in r²SCAN. HSE06's and rev-vdW-DF2's formation energies haven't been checked against measurements. The 4f electrons of Gd are held in the core, in the metal too, which may move all these values alike by some tenths of an eV.", "r²SCAN": {"program": "VASP, shifted towards our DFT code", "charge": 0, "energy_eV": -0.49}, "HSE06": {"program": "our DFT code", "charge": 0, "energy_eV": -0.42, "by_charge_with_fermi_level_at_valence_band_top_eV": {"0": -0.42}}, "rev-vdW-DF2": {"program": "VASP, shifted towards our DFT code", "charge": 0, "energy_eV": -0.05}, "agreement": {"on_the_sign": "too near zero to tell", "spread_eV": 0.44, "spread_as_percent_of_the_mean_size": 138}}, "explaining_quantities": {"about": "These are for the first supercell, and the charges that came out stable, except those whose energy is only an estimate. Each functional relaxes from the last one's structure, and stops once it's predicted to gain under 8 meV more (16 in r²SCAN, after its first step), so distances may be a few hundredths of an Å off its own minimum, or still the last one's. One k-point can split bonds that should be equal, by as much as 6% for a soft centre in a narrow gap, and so a splitting of that size doesn't show a real distortion. A guest's move off its site may be false too. Orbitals are Kohn–Sham ones at the supercell's one k-point, which misses the band edges, and count from that functional's own valence-band top with no correction for the cell's charge, so they aren't transition levels. The nearest atoms needn't all be bonded.", "host_band_edges_on_r²SCAN's_structure_with_the_mean_potentials_aligned": {"r²SCAN": {"valence_band_top_eV": 0.0, "conduction_band_bottom_eV": 1.37}, "HSE06": {"valence_band_top_eV": -0.25, "conduction_band_bottom_eV": 1.4}}, "host_static_permittivity_in_r²SCAN_principal_values": [10.5, 10.5, 10.5], "r²SCAN": {"moments_and_shares": "within VASP's atomic spheres", "nearest_atoms_of_the_replaced_atom_Å": {"As": [2.48, 2.48, 2.48, 2.49]}, "by_charge": {"0": {"no_atom_moved_in_this_functional": true, "nearest_atoms_Å": {"As": [2.74, 2.74, 2.74, 2.77]}, "guest_off_its_site_Å": 0.09, "largest_move_of_a_host_atom_Å": 0.29, "the_cell's_moment_μB": 0, "highest_filled_orbital": {"eV": -0.19, "percent_on_the_guest": 1}, "lowest_empty_orbital": {"eV": 1.74, "percent_on_the_guest": 13}}}}, "HSE06": {"moments_and_shares": "Hirshfeld's and Voronoi's, in our DFT code", "nearest_atoms_of_the_replaced_atom_Å": {"As": [2.48, 2.49, 2.49, 2.49]}, "by_charge": {"0": {"nearest_atoms_Å": {"As": [2.76, 2.77, 2.77, 2.79]}, "guest_off_its_site_Å": 0.09, "largest_move_of_a_host_atom_Å": 0.31, "the_cell's_moment_μB": 0, "highest_filled_orbital": {"eV": -0.21, "percent_on_the_guest": 1}, "lowest_empty_orbital": {"eV": 2.05, "percent_on_the_guest": 4}}}}, "DD-RSH-CAM": {"moments_and_shares": "Hirshfeld's and Voronoi's, in our DFT code", "nearest_atoms_of_the_replaced_atom_Å": {"As": [2.48, 2.49, 2.49, 2.49]}, "by_charge": {"0": {"nearest_atoms_Å": {"As": [2.76, 2.76, 2.76, 2.79]}, "guest_off_its_site_Å": 0.09, "largest_move_of_a_host_atom_Å": 0.31, "the_cell's_moment_μB": 0, "highest_filled_orbital": {"eV": -0.23, "percent_on_the_guest": 1}, "lowest_empty_orbital": {"eV": 2.17, "percent_on_the_guest": 4}}}}}, "structure": {"host": {"relaxed_in": "r²SCAN", "relaxed_by": "our DFT code", "cell": {"a": 11.485}, "sites": [["Al", "16e", 0.13, 0.13, 0.13], ["Al", "16e", 0.6246, 0.6246, 0.6246], ["Sb", "4a", 0, 0, 0], ["As", "4b", 0.5, 0.5, 0.5], ["As", "24g", 0.5005, 0.25, 0.25]], "starting_structure": "an ordered model of a disordered alloy, made by putting other elements into a structure from the Materials Project or the Crystallography Open Database and relaxing it with the learned potential PET-OMat"}, "defect_in_r²SCAN": {"supercell_vectors_Å": [[0.0, 11.485, 0.0], [-11.485, 0.0, 0.0], [0.0, 0.0, 11.485]], "the_16_nearest_atoms_from_the_guest_by_charge_Å": {"0": [["As", -1.53, -1.54, -1.67], ["As", -1.53, 1.67, 1.54], ["As", 1.67, -1.53, 1.53], ["As", 1.61, 1.6, -1.59], ["Al", -2.86, -2.86, -0.08], ["Al", -2.93, 0.13, 2.81], ["Al", 0.14, -2.93, 2.8], ["Al", -2.86, 0.05, -2.98], ["Al", 0.05, -2.86, -2.98], ["Al", -2.93, 2.92, 0.0], ["Al", 0.05, 2.98, 2.87], ["Al", 2.99, 0.05, 2.87], ["Al", 2.92, -2.94, 0.0], ["Al", 0.13, 2.89, -3.02], ["Al", 2.9, 0.12, -3.02], ["Al", 2.96, 2.96, -0.07]]}}}, "notes": {"on all the methods": ["Charges from +2 to −2 were calculated, in a supercell of 64 atoms whose images lie 11.5 Å apart. There, at one mean-value k-point, away from Γ, VASP relaxed 42 defect structures with PBEsol, and then, with r²SCAN, the best at each charge that the defect held. A relaxation stops, often at its first step in the second functional, once it is predicted to gain under 4 meV more in the first or 8 meV in the second (16 after its first step), and that gain is counted. One that runs out of steps may have up to 50 meV left. The size correction (after Kumagai and Oba) uses a static permittivity of 10.5. Of the structures in PBEsol, 4 began from random distortions on the reported site, at a charge of 0. Where PBEsol left other forms near the best there, the lowest few were relaxed in r²SCAN too. That stage found no clearly lower state that is counted. Each of two sites of Al had its own search through the charges. The numbers here are for the site Al2, on which the defect costs least in r²SCAN, to within 0.1 eV, in mid-gap.", "The 4f electrons of Gd are held in the core, so any band edge, level or trapping that they would bring is left out.", "The levels on the other site are only for information, and are from r²SCAN's energies in the first supercell, counted from HSE06's valence-band top. On Al1 it costs 0.49 eV more in mid-gap, and has no level in the gap.", "An electron that might trap itself beside it wasn't sought.", "Only the nearest neighbours are listed, so longer bonds may be left out.", "An element's sites are numbered in the order in which the structure lists them.", "Every value leaves out spin–orbit coupling, which in r²SCAN narrows the host's gap by 0.13 eV (9%).", "The host was relaxed with its symmetry kept. On a coarser k-mesh that both codes took, VASP's gap with the supercell's PAW files differs from our DFT code's in HSE06 by +0.020 eV (+1.2%), and in DD-RSH-CAM by +0.085 eV (+4.8%). The conduction-band bottom is set by our DFT code's gap, so depths below it from VASP's cells would change by as much against VASP's own.", "DD-RSH-CAM's share of exact exchange comes from the electronic permittivity in r²SCAN, and wasn't made self-consistent. Fitted to the screening in the random-phase approximation on r²SCAN's bands, its inverse range is 1.18 Å⁻¹.", "The search can still miss a lower structure. In 91 settled defects of a random sample, twelve further random starting structures at each charge that they held lowered the least energy at some Fermi level by over 0.1 eV in 11, in r²SCAN's first supercell. The median of those falls was 0.4 eV (17% of the gap), and the largest 1.9 eV. Counting unstable charges too, 27 of 424 states fell by over 0.1 eV. This record's values include no such further random structures.", "To scale any error here, 0.1 eV is 6% of this crystal's gap in HSE06. The tests and other runs of ours that the methods' notes cite mostly used earlier builds of the programs."], "on r²SCAN": ["Aligned by the mean electrostatic potential, HSE06's valence-band top lies 0.25 eV below r²SCAN's, and its conduction-band bottom 0.03 eV above r²SCAN's, whose gap is 1.37 eV with the supercell's settings. Unless it is said below, a deep level stays put while those edges move, so its depth changes by that edge's shift.", "With r²SCAN, VASP also relaxed the states that are stable or nearly so in a larger supercell, of 128 atoms whose images lie 16.2 Å apart, and corrected them likewise. That changed their energies by +0.01 eV at 0. In that cell they and the perfect crystal were last relaxed with four k-points in place of one, which by itself changed their energies by up to 0.02 eV. The results include those changes, while the structures are the first cell's. Any other charge takes the change of the nearest one that was repeated. Counting from the valence-band top, the first cell alone gave no level in the gap.", "The defect is neutral at every Fermi level, with no level in the gap.", "At a charge of 0, it has 4 As at 2.74 to 2.77 Å, where Al had 4 As at 2.48 Å.", "These energies put the crystal 20 meV per atom above its competing phases of other formulas, which is within the functional's error, so it is taken as level with them, which narrows the chemical potentials' range or fixes them.", "The chemical potentials rest on energies at 0 K in r²SCAN, by our DFT code, of the elements, the host and any competing phases, each relaxed within its symmetry and searched for lower magnetic states in small cells. Those phases were picked from lists of known and predicted crystals by earlier calculations and learned potentials' estimates, so one may have been missed. Unmeasured cells that seem to be only the host with a little of the guest weren't counted.", "The formation energy depends only on the difference between the two chemical potentials, and other pairs may give the same.", "In our DFT code's runs too the 4f electrons of Gd were held in the core, which can put a potential that is counted from the metal some tenths of an eV off."], "on HSE06": ["Our DFT code then relaxed the perfect cell and one of the defect's structures in HSE06, on the same lattice. The perfect cell's atoms moved by up to 0.01 Å, which gained 0.00 eV, and the defect's structures were given the same moves beforehand. The valence-band top and the gap of 1.66 eV are HSE06's by our DFT code for the crystal's own cell, whose atoms were relaxed likewise, but on a k-mesh and with its symmetry kept. That widened the gap by 0.01 eV.", "At each structure's end our DFT code searched for a lower electronic state, with the net spin free. The atoms were held in that search, so it can miss a state that is lower only once they have moved. For the states that count it found none more than 0.03 eV lower.", "With r²SCAN, VASP also relaxed the states that are stable or nearly so in a larger supercell, of 128 atoms whose images lie 16.2 Å apart, and corrected them likewise. That changed their energies by +0.01 eV at 0. In that cell they and the perfect crystal were last relaxed with four k-points in place of one, which by itself changed their energies by up to 0.02 eV. HSE06 wasn't run in that cell, and its energies at those charges are given the same changes. Any other charge takes the change of the nearest one that was repeated.", "The defect is neutral at every Fermi level, with no level found in the gap. No positive state was found to be stable in the gap. No negative state was found to be stable in the gap.", "Counting from the valence-band top, the study from r²SCAN's energies, in HSE06's gap of 1.65 eV on r²SCAN's structure, has no level in the gap.", "At a charge of 0, it has 4 As at 2.76 to 2.79 Å, where Al had 4 As at 2.49 Å.", "The defect's own relaxation in HSE06 gained 0.01 eV at 0."], "on DD-RSH-CAM": ["Our DFT code then relaxed the perfect cell and one of the defect's structures in DD-RSH-CAM, on the same lattice. The perfect cell's atoms moved by up to 0.01 Å, which gained 0.00 eV, and the defect's structures were given the same moves beforehand. The valence-band top and the gap of 1.78 eV are DD-RSH-CAM's by our DFT code for the crystal's own cell, whose atoms were relaxed likewise, but on a k-mesh and with its symmetry kept. That hardly changed the gap. DD-RSH-CAM's share of exact exchange falls from 100% at short range to 12% at long range, which is the inverse of the crystal's electronic permittivity, and is half way between at 0.4 Å.", "At each structure's end our DFT code searched for a lower electronic state, with the net spin free. The atoms were held in that search, so it can miss a state that is lower only once they have moved. For the states that count it found none more than 0.03 eV lower.", "With r²SCAN, VASP also relaxed the states that are stable or nearly so in a larger supercell, of 128 atoms whose images lie 16.2 Å apart, and corrected them likewise. That changed their energies by +0.01 eV at 0. In that cell they and the perfect crystal were last relaxed with four k-points in place of one, which by itself changed their energies by up to 0.02 eV. DD-RSH-CAM wasn't run in that cell, and its energies at those charges are given the same changes. Any other charge takes the change of the nearest one that was repeated.", "The defect is neutral at every Fermi level, with no level found in the gap. No positive state was found to be stable in the gap. No negative state was found to be stable in the gap.", "Counting from the valence-band top, the study from r²SCAN's energies, in HSE06's gap of 1.7 eV, has no level in the gap.", "At a charge of 0, it has 4 As at 2.76 to 2.79 Å, where Al had 4 As at 2.48 Å.", "The defect's own relaxation in DD-RSH-CAM gained 0.01 eV at 0."]}, "run_times": ["HSE06 single point, with a search for lower states, in our DFT code (64 atoms): 241 s on 8 vCPUs (AMD EPYC).", "HSE06 relaxation, with a search for lower states, in our DFT code, 2 runs (64 atoms): 324 to 558 s each on 8 vCPUs (AMD EPYC, Intel Xeon).", "HSE06 band edges of the host in our DFT code, 2 runs (16 atoms): 21 to 25 s each on 16 vCPUs (AMD EPYC).", "HSE06 relaxation of the host's own cell in our DFT code (16 atoms): 30 s on 8 vCPUs (AMD EPYC).", "DD-RSH-CAM single point, with a search for lower states, in our DFT code (64 atoms): 1,143 s on 8 vCPUs (Intel Xeon).", "DD-RSH-CAM relaxation, with a search for lower states, in our DFT code, 2 runs (64 atoms): 330 to 823 s each on 8 vCPUs (Intel Xeon).", "DD-RSH-CAM band edges of the host in our DFT code (16 atoms): 28 s on 16 vCPUs (AMD EPYC).", "DD-RSH-CAM relaxation of the host's own cell in our DFT code (16 atoms): 45 s on 8 vCPUs (AMD EPYC).", "HSE06 single point of a reference in our DFT code, 2 runs (1 to 2 atoms): 11 to 19 s each on 8 vCPUs (AMD EPYC).", "r²SCAN single point, with a search for lower states, in our DFT code, 2 runs (64 atoms): 70 to 108 s each on 8 vCPUs (AMD EPYC, Intel Xeon).", "r²SCAN single point of a reference in our DFT code, 2 runs (1 to 2 atoms): 3 to 4 s each on 8 vCPUs (AMD EPYC)."]}